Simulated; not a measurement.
{"formula": "Bi2Te2O7", "space_group": "C2/m", "property": "band gap", "method": {"name": "HSE06, without phonons or spin–orbit coupling, but for the values that name the coupling", "program": "dft", "known_error": "In our tests on 56 compounds of Tl, Pb or Bi, HSE06 without spin–orbit coupling missed the measured gap by 0.5 eV on average, and was usually too wide."}, "notes": ["The change that spin–orbit coupling makes to the gap is from HSE06 made self-consistent with it.", "In our tests on 16 gaps under 4 eV, HSE06 with the coupling was 0.2 eV narrower than measured on average, and it can be 1 eV narrower in an ionic crystal.", "Coordinates of k are in the reciprocal axes of the conventional cell."], "values": {"band_gap_eV": 3.64, "gap_type": "indirect", "valence_top_at": "zone-boundary point k = (0.5, 0.5, −0.5)", "conduction_bottom_at": "Γ", "least_direct_gap_eV": 4.16, "least_direct_gap_at": "Γ", "band_gap_with_spin_orbit_eV": 3.4, "least_direct_gap_with_spin_orbit_eV": 3.88}, "structure": {"cell": {"a": 8.162, "b": 7.84, "c": 5.852, "beta": 98.36}, "sites": [["Bi", "4g", 0, 0.277, 0], ["Te", "4i", 0.2463, 0, 0.5757], ["O", "2c", 0, 0, 0.5], ["O", "4i", 0.5001, 0, 0.2274], ["O", "8j", 0.233, 0.1876, 0.7769]], "relaxed_in": "r²SCAN", "starting_structure": "a calculated one from the Alexandria database"}, "ground_state": {"method": "r²SCAN", "program": "dft", "energy_above_hull_meV_per_atom": 52, "band_gap_eV": 2.95, "band_gap_with_spin_orbit_eV": 2.72, "magnetic_order": "none"}, "notes_on_the_results": {"notes": ["The remaining notes are on the crystal's structure and ground state.", "The crystal lies 52 meV per atom above another structure of this formula, one from the Materials Project in space group Pbcn."]}, "run_times": {"this_property": ["HSE06 single point with band energies, 2 runs (11 atoms): 23 s (3×3×3 k-mesh, bands at 1 k-point) and 49 s (45 k-points, bands at 3 k-points) on 16 vCPUs (Intel Xeon).", "HSE06+SOC single point with band energies (11 atoms, 3×3×3 k-mesh, bands at 1 k-point): 1.7 min on 16 vCPUs (AMD EPYC).", "Together these used 46 vCPU-minutes."]}}